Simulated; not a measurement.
{"formula": "Cu2NiF6", "space_group": "C2/c", "property": "magnetic ordering temperature, exchange couplings and magnons", "method": {"name": "r²SCAN+U (U = 3 eV on Cu and 2.4 eV on Ni) fit to collinear orders' energies, with a classical Monte Carlo", "program": "The DFT code and UppASD 6.0.2", "known_error": "On oxides and fluorides with a U it was mostly too low, and came within a quarter of the measured ordering temperature for 7 of 9 in our first test but only 1 of 11 in a second, where it gave 0.1 to 2 times the measured one, and it was far too high for a ferromagnetic iodide."}, "notes": ["These values belong to the calculated collinear order, which may well not be the real one, and another order would have others.", "The couplings are from the energies of collinear orders, with the relaxed crystal held. 25 runs were made, in cells of up to 36 atoms. The k-meshes have 24 to 45 points.", "The Curie–Weiss temperature is much rougher than an ordering temperature, and can have the wrong sign where couplings compete.", "With a U the couplings and magnons may still be too strong. Classical spins order too low, which can hide that in the temperature.", "The remaining notes are on the crystal's structure and ground state.", "In our tests on five chlorides and bromides, the gap in r²SCAN with a U was up to 1.5 eV too narrow. We have tested no fluoride, whose gap may be several eV too narrow.", "r²SCAN+U can choose the wrong magnetic order, or give one to a crystal that really has none.", "Where Cu is beyond divalent, the gap and the moments can be false: r²SCAN with a U gave both to LaCuO₃, whose films are paramagnetic metals (Wang et al., arXiv:2504.07369, 2025)."], "caution": "Some of these results are doubtful; see the notes after them.", "values": {"neel_temperature_K": null}, "structure": {"cell": {"a": 8.7, "b": 10.117, "c": 4.937, "beta": 109.18}, "sites": [["Cu", "8f", 0.1394, 0.1002, 0.1083], ["Ni", "4e", 0, 0.4106, 0.25], ["F", "8f", 0.099, 0.0879, 0.5707], ["F", "8f", 0.1371, 0.4391, 0.6635], ["F", "8f", 0.137, 0.281, 0.143]], "relaxed_in": "r²SCAN+U (U = 3 eV on Cu and 2.4 eV on Ni)", "starting_structure": "a calculated one from the Alexandria database"}, "ground_state": {"method": "r²SCAN+U", "program": "dft", "energy_above_hull_meV_per_atom": 88, "magnetic_order": "antiferromagnetic"}, "notes_on_the_results": {"notes": ["Without a U, this fit gave KCuF₃ five times its measured temperature, so with spins on Cu none of the figures below is given as a value.", "They are fitted to E = −Σ J e·e over pairs of unit vectors, so a positive J favours parallel spins. There are 16 couplings, out to 5.3 Å, which take in those of longer bonds. Of the couplings, 6 are too small to tell from none, and taken as none. The fit has no separate term for one bond within that reach, at 5.26 Å, so its coupling is either missing or taken in by others. The fit misses the energies by 0.03 meV per spin, where those energies span 22 meV per spin. The spins are Cu 1.0 and Ni 2.0 μB, by the orders' net moments.", "The chief couplings in meV, each with the first atom's number of such neighbours and how their spins lie: Ni–Ni −0.35 (2 at 3.06 Å, opposed); Cu–Cu −7.7 (1 at 3.07 Å, opposed), −0.11 (1 at 3.17 Å, parallel), −0.13 (1 at 3.92 Å, opposed), +0.07 (1 at 4.79 Å, opposed), −0.31 (2 at 5.21 Å, opposed); Cu–Ni −8.4 (1 at 3.52 Å, opposed), −3.7 (1 at 3.55 Å, opposed), −3.0 (1 at 3.66 Å, parallel), −0.07 (1 at 5.09 Å, opposed).", "All of one atom's couplings add up to: Cu +17.5, Ni +19.2 meV. In such a sum each counts as positive where it favours this order. In the model, parallel spins lie 22 meV per spin above this order, with the structure held.", "Cooled in UppASD, the model ends in a spiral or canted state, 1.2 meV per spin below this order. That gain is 11.7% of the cooled state's energy. In that state the Cu–Ni pairs at 3.52 Å that are opposed in this order have a mean cosine of −0.85, and the Cu–Ni pairs at 3.66 Å that are parallel in this order have a mean cosine of −0.52.", "In a classical Monte Carlo (UppASD) the cooled state orders at 30 K, against 80 K in mean field. That state isn't the collinear order that was calculated. The Curie–Weiss temperature is −91 K for these classical spins.", "With the same couplings, quantum spins that all had one S would have mean-field and Curie–Weiss temperatures (S + 1)/S times as large as these classical ones. But the model's moments differ in size, and if the real spins do too, no such factor holds."]}, "run_times": {"this_property": ["r²SCAN+U single point, 6 runs (18 atoms, 45 k-points, spin-polarised): 25 to 40 s each on 4 vCPUs (Intel Xeon), summing to 3.4 min.", "r²SCAN+U single point, 19 runs (spin-polarised): from 10 s (18 atoms, 45 k-points) to 37 s (36 atoms, 24 k-points) on 16 vCPUs, summing to 6.1 min.", "UppASD, classical Heisenberg Monte Carlo temperature scan with the model's ground state (6 spins and 30 couplings per cell, supercells of some thousands of spins): 24 s on 16 vCPUs (Intel Xeon).", "Together these used 2.0 vCPU-hours."]}}